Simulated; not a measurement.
{"formula": "In2AsP", "space_group": "I-42d", "property": "infrared spectrum", "method": {"name": "r²SCAN+rVV10, from the harmonic vibrations at Γ and the Born charges, with the response to a field in r²SCAN", "program": "dft", "known_error": "In our tests of r²SCAN on 200 measured infrared and Raman lines of 41 crystals, half of the frequencies were within 1.6% and nine in ten within 7%, soft ones worst, but no intensity was compared with a measurement."}, "notes": ["By symmetry, the optical modes are A1 + 3B1, seen in Raman spectra alone; 3B2 + 6E, seen in both Raman and infrared spectra; and 2A2, seen in neither.", "The lines are at their harmonic, transverse frequencies. Stability away from Γ wasn't calculated. Only some are described one by one, mostly the strongest. Intensities are areas, averaged over directions and for a mole of the formula as it's written. A relative one has the largest as 100. Brackets give the direction of the field that is absorbed. Only the main shares of the kinetic energy are given. A line with no motion named may still stretch bonds."], "caution": "The crystal's structure or ground state is in some doubt; see the notes after the results.", "structure": {"cell": {"a": 5.984, "c": 11.958}, "sites": [["In", "8d", 0.2606, 0.25, 0.125], ["As", "4a", 0, 0, 0], ["P", "4b", 0, 0, 0.5]], "relaxed_in": "r²SCAN+rVV10", "starting_structure": "a calculated one from the Alexandria database"}, "values": {"infrared_active_lines": 9, "strongest_line_cm-1": 299, "its_intensity_km_per_mol": 416, "total_intensity_km_per_mol": 1295, "highest_polar_longitudinal_frequency_cm-1": 334, "lines": [{"frequency_cm-1": 57, "symmetry": "E (⊥ c)", "relative_intensity": 0, "raman_active": true, "kinetic_energy": "In 75%, As 21%"}, {"frequency_cm-1": 204, "symmetry": "E (⊥ c)", "relative_intensity": 25, "raman_active": true, "kinetic_energy": "As 79%, In 18%", "motion": "stretches In–As"}, {"frequency_cm-1": 216, "symmetry": "B2 (∥ c)", "relative_intensity": 35, "raman_active": true, "kinetic_energy": "As 65%, In 35%", "motion": "stretches In–As"}, {"frequency_cm-1": 223, "symmetry": "E (⊥ c)", "relative_intensity": 43, "raman_active": true, "kinetic_energy": "As 70%, In 29%", "motion": "stretches In–As"}, {"frequency_cm-1": 299, "symmetry": "E (⊥ c)", "relative_intensity": 100, "raman_active": true, "kinetic_energy": "P 89%", "motion": "stretches In–P"}, {"frequency_cm-1": 310, "symmetry": "B2 (∥ c)", "relative_intensity": 69, "raman_active": true, "kinetic_energy": "P 84%, In 16%", "motion": "stretches In–P"}, {"frequency_cm-1": 324, "symmetry": "E (⊥ c)", "relative_intensity": 39, "raman_active": true, "kinetic_energy": "P 86%", "motion": "stretches In–P"}], "all_absorbing_lines_cm-1": [57, 74, 87, 204, 216, 223, 299, 310, 324], "their_relative_intensities": [0, 0, 0, 25, 35, 43, 100, 69, 39]}, "ground_state": {"method": "r²SCAN+rVV10", "program": "dft", "energy_above_hull_meV_per_atom": 2, "magnetic_order": "none"}, "notes_on_the_results": {"notes": ["The Born charges, as means over directions and each element's atoms, are 2.58 for In, −2.36 for As and −2.80 for P.", "The remaining notes are on the crystal's structure and ground state.", "At its size, the gap in r²SCAN+rVV10 is typically 20 to 40% too narrow, by our tests, and can be under half the real one."]}, "run_times": {"this_property": ["r²SCAN+rVV10 finite-difference Γ-point phonons with their ground state (8 atoms, 200 k-points): 2.3 min on 16 vCPUs (AMD EPYC).", "r²SCAN DFPT permittivity and Born charges with their ground state (8 atoms, 200 k-points, 6,240-point k-mesh for the field's response in a reduced basis): 14 min on 32 vCPUs (AMD EPYC).", "Together these used 8.1 vCPU-hours."]}}